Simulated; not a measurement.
{"formula": "CsNaReS4", "space_group": "P2_1/m", "property": "magnetic ground state among collinear orders", "method": {"name": "r²SCAN+rVV10", "program": "dft", "known_error": "On metals with no moment on V to Ni or in an f shell in our tests, it told rightly whether a magnet has a net moment or is an antiferromagnet in 4 of 7, gave moments to 7 of 18 that have no magnetic order, and made weak magnets' moments several times too large. Its competing phases and elements may have used any of our builds. Put on one zero, their energies agreed within 0.13 meV per atom in nine of ten, but about one magnetic run in fifty ended in another state."}, "notes": ["The moments are spins alone, and a site's is that within a sphere whose radius is about 0.4 of its atom's shortest bond.", "A label such as S1 counts that element's sites, in the structure's order.", "The values with spin–orbit coupling rest on a further run, with no atom moved and the spins started along c. All the others leave it out.", "The polarisation is averaged over about 0.1 eV.", "The magnetic orders were compared without spin–orbit coupling, which is strong on Re, and can change which is lowest.", "r²SCAN+rVV10 can give a metal moments that are too large, or that the real one lacks, and can choose the wrong order."], "caution": "Some of these results are doubtful; see the notes after them.", "values": {"magnetic_order": "ferromagnetic", "kind_of_order_is_decided_in_this_method": false, "net_moment_μB_per_formula_unit": 1.0, "magnetisation_T": 0.06, "site_moments_μB": {"Re": 0.45, "S1": 0.03, "S2": 0.04}, "spin_polarisation_at_fermi_level_percent": 98, "whole_band_gap_of_the_insulating_spin_eV": 1.62, "with_spin_orbit": {"sizes_of_spin_moments_μB": {"Re": 0.44}, "net_spin_moment_μB_per_formula_unit": 0.97}, "without_it_on_the_same_k_points": {"sizes_of_spin_moments_μB": {"Re": 0.45}, "net_spin_moment_μB_per_formula_unit": 1.0}, "list_of_orders": [{"order": "parallel spins", "energy_meV_per_magnetic_atom": 0}, {"order": "spins opposed in none of the Re–Re pairs at 5.55 Å, none at 6.02 Å and all at 6.62 Å", "energy_meV_per_magnetic_atom": 2.0}, {"order": "spins opposed in all of the Re–Re pairs at 5.55 Å, none at 6.02 Å and none at 6.62 Å", "energy_meV_per_magnetic_atom": 8.6}, {"order": "spins opposed in all of the Re–Re pairs at 5.55 Å, none at 6.02 Å and all at 6.62 Å", "energy_meV_per_magnetic_atom": 9.7}]}, "structure": {"cell": {"a": 6.199, "b": 6.904, "c": 9.724, "beta": 110.91}, "sites": [["Cs", "2e", 0.183, 0.25, 0.411], ["Na", "2e", 0.2885, 0.25, 0.9705], ["Re", "2e", 0.6796, 0.25, 0.8109], ["S", "2e", 0.8937, 0.25, 0.6754], ["S", "2e", 0.8849, 0.25, 0.0435], ["S", "4f", 0.5438, 0.497, 0.2343]], "relaxed_in": "r²SCAN+rVV10", "starting_structure": "a calculated one from the Alexandria database"}, "ground_state": {"method": "r²SCAN+rVV10", "program": "dft", "energy_above_hull_meV_per_atom": 57}, "notes_on_the_results": {"notes": ["By their coarse meshes of k-points, the list's energies can be several meV off.", "The magnetic order is undecided, since the lowest states are too close to rank with confidence. One of them has opposed spins and no net moment, and the values are for another.", "This is the lowest state found from 17 collinear starts. The list's distances and energies, per Re, are from rougher runs with fewer k-points, on the structure relaxed from parallel spins. With the full k-points, and relaxed only where that promised a gain, the best other state lies 2.1 meV per Re higher. The list leaves out further states, from +13.8 up.", "It is a half-metal, with its gap in the minority spin."]}}